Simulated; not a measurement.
{"formula": "Sr2CaRh3O8", "space_group": "R3m", "property": "altermagnetism and spin splitting", "method": {"name": "r²SCAN", "program": "dft", "known_error": "Its classing of a given order agreed with a second analysis for all 137 antiferromagnets in our tests, so it is as sure as the calculated order and structure."}, "notes": ["These values belong to the calculated collinear order, which may well not be the real one, and another order would have others.", "The remaining notes are on the crystal's structure and ground state.", "r²SCAN can choose the wrong magnetic order, or give one to a crystal that really has none."], "caution": "The crystal's structure or ground state is in some doubt; see the notes after the results.", "values": {"is_altermagnet": false, "largest_spin_moment_within_a_sphere_μB": 0.17}, "structure": {"cell": {"a": 6.434, "c": 16.354}, "sites": [["Sr", "3a", 0, 0, 0], ["Sr", "3a", 0, 0, 0.3805], ["Ca", "3a", 0, 0, 0.6154], ["Rh", "9b", 0.1674, 0.8326, 0.8345], ["O", "3a", 0, 0, 0.2294], ["O", "3a", 0, 0, 0.7698], ["O", "9b", 0.1477, 0.8523, 0.1075], ["O", "9b", 0.1806, 0.8194, 0.5628]], "relaxed_in": "r²SCAN", "starting_structure": "a calculated one from the Alexandria database"}, "ground_state": {"method": "r²SCAN", "program": "dft", "energy_above_hull_meV_per_atom": 128, "magnetic_order": "antiferromagnetic"}, "notes_on_the_results": {"notes": ["In the calculated order, spins are parallel out to 5.57 Å, and opposed in all of the Rh–Rh pairs at 5.76 Å and in none at 6.43 Å. The real crystal's pattern can be another.", "It isn't an altermagnet, since a translation takes one spin's atoms to the other's, which makes the two spins' bands the same at every k-point. None of the orders that were searched is one.", "The remaining notes are on the crystal's structure and ground state.", "In r²SCAN, a gap as narrow as this crystal's is often half the real one, or less."]}}